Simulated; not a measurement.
{"series": "Wurtzites, in a cell of 48 formula units, stress-free", "what_changes": "the host", "about": "These values are gathered from the members' own records, and the series may have further members that aren't given here. A pair of members is compared in the methods that have both. The methods disagree on it if two put it in opposite orders, each by more than any stated margin, and it's otherwise too close to tell if one is within that margin. Signs are counted likewise. A percentage is null where the mean size is within the margin. Agreement between methods doesn't show that they're right.", "quantities": [{"quantity": "the rock salt phase's energy over the wurtzite phase's, in meV per formula unit", "methods_and_checks": ["DFT, from structures that the learned potential PET-MAD proposed. Each semilocal functional has its own relaxations, and any other method is a single point on those of r²SCAN+rVV10. Rock salt's cations are always quasi-random. The nearest checks against measurements follow, for r²SCAN+rVV10. The dopant's share past which rock salt is lower than wurtzite, against where it first appears in films: 33% off on 4 values (mark 25%). This missed our marks. It's 49% against 35 to 40% in AlScN, 37% against 58% in ZnMgO, and 19% against 30% in AlCrN."], "members": [{"member": "AlN", "r²SCAN+rVV10": 300.9, "r²SCAN": 342.2, "PBEsol": 208.7, "LDA": 194.0, "HSE06": 290.4, "RPA@r²SCAN": 313.4}, {"member": "GaN", "r²SCAN+rVV10": 891.3, "r²SCAN": 947.1, "PBEsol": 860.5, "LDA": 880.6, "HSE06": 955.1, "RPA@r²SCAN": 882.7}, {"member": "ZnO", "r²SCAN+rVV10": 151.7, "r²SCAN": 205.9, "PBEsol": 224.2, "LDA": 216.7, "HSE06": 263.4, "RPA@r²SCAN": 161.8}, {"member": "BeO", "note": "No value, as the rock salt phase distorted past our own limit of 0.40 Å rms."}, {"member": "ZnS", "note": "No value, as the rock salt phase distorted past our own limit of 0.40 Å rms."}], "agreement": {"margin": 2.0, "all methods": {"on_each_member's_sign": {"agree": 3, "disagree": 0}, "on_each_pair's_order": {"agree": 2, "disagree": 1}}, "r²SCAN against r²SCAN+rVV10": {"on_each_member's_sign": {"agree": 3, "disagree": 0}, "on_each_pair's_order": {"agree": 3, "disagree": 0}, "mean_difference": 50.4, "mean_absolute_difference_as_percent_of_the_mean_size": 11.3, "mean_absolute_difference_in_changes_between_members_as_percent_of_their_mean_size": 2.0}, "PBEsol against r²SCAN+rVV10": {"on_each_member's_sign": {"agree": 3, "disagree": 0}, "on_each_pair's_order": {"agree": 2, "disagree": 1}, "mean_difference": -16.8, "mean_absolute_difference_as_percent_of_the_mean_size": 14.5, "mean_absolute_difference_in_changes_between_members_as_percent_of_their_mean_size": 22.3}, "LDA against r²SCAN+rVV10": {"on_each_member's_sign": {"agree": 3, "disagree": 0}, "on_each_pair's_order": {"agree": 2, "disagree": 1}, "mean_difference": -17.5, "mean_absolute_difference_as_percent_of_the_mean_size": 13.6, "mean_absolute_difference_in_changes_between_members_as_percent_of_their_mean_size": 23.2}, "HSE06 against r²SCAN+rVV10": {"on_each_member's_sign": {"agree": 3, "disagree": 0}, "on_each_pair's_order": {"agree": 3, "disagree": 0}, "mean_difference": 55.0, "mean_absolute_difference_as_percent_of_the_mean_size": 13.8, "mean_absolute_difference_in_changes_between_members_as_percent_of_their_mean_size": 16.5}, "RPA@r²SCAN against r²SCAN+rVV10": {"on_each_member's_sign": {"agree": 3, "disagree": 0}, "on_each_pair's_order": {"agree": 3, "disagree": 0}, "mean_difference": 4.67, "mean_absolute_difference_as_percent_of_the_mean_size": 2.3, "mean_absolute_difference_in_changes_between_members_as_percent_of_their_mean_size": 2.9}}}, {"quantity": "the wurtzite phase's gap, in eV", "methods_and_checks": ["DFT, from structures that the learned potential PET-MAD proposed. Each semilocal functional has its own relaxations, and any other method is a single point on those of r²SCAN+rVV10. The gap counts a defect's level. The nearest checks against measurements follow. The HSE06 gap, against AlScN, AlBN, AlYN and ZnMgO films: 12% off on 13 values (mark 10%); the changes are 39% off; 7 of 8 go the right way. This missed our marks."], "members": [{"member": "AlN", "r²SCAN+rVV10": 4.89, "r²SCAN": 4.9, "PBEsol": 4.11, "LDA": 4.42, "HSE06": 5.63, "G₀W₀@r²SCAN": 6.42}, {"member": "GaN", "r²SCAN+rVV10": 2.37, "r²SCAN": 2.36, "PBEsol": 1.89, "LDA": 2.13, "HSE06": 3.26, "G₀W₀@r²SCAN": 3.6}, {"member": "ZnO", "r²SCAN+rVV10": 1.21, "r²SCAN": 1.26, "PBEsol": 0.72, "LDA": 0.81, "HSE06": 2.57, "G₀W₀@r²SCAN": 3.09}, {"member": "BeO", "r²SCAN+rVV10": 8.55, "r²SCAN": 8.56, "PBEsol": 7.52, "LDA": 7.94, "HSE06": 9.62, "G₀W₀@r²SCAN": 11.31}, {"member": "ZnS", "r²SCAN+rVV10": 2.78, "r²SCAN": 2.78, "PBEsol": 2.16, "LDA": 2.19, "HSE06": 3.5, "G₀W₀@r²SCAN": 3.9}], "agreement": {"margin": 0.03, "all methods": {"on_each_member's_sign": {"agree": 5, "disagree": 0}, "on_each_pair's_order": {"agree": 10, "disagree": 0}}, "r²SCAN against r²SCAN+rVV10": {"on_each_member's_sign": {"agree": 5, "disagree": 0}, "on_each_pair's_order": {"agree": 10, "disagree": 0}, "mean_difference": 0.012, "mean_absolute_difference_as_percent_of_the_mean_size": 0.4, "mean_absolute_difference_in_changes_between_members_as_percent_of_their_mean_size": 0.8}, "PBEsol against r²SCAN+rVV10": {"on_each_member's_sign": {"agree": 5, "disagree": 0}, "on_each_pair's_order": {"agree": 10, "disagree": 0}, "mean_difference": -0.68, "mean_absolute_difference_as_percent_of_the_mean_size": 17.2, "mean_absolute_difference_in_changes_between_members_as_percent_of_their_mean_size": 8.1}, "LDA against r²SCAN+rVV10": {"on_each_member's_sign": {"agree": 5, "disagree": 0}, "on_each_pair's_order": {"agree": 10, "disagree": 0}, "mean_difference": -0.462, "mean_absolute_difference_as_percent_of_the_mean_size": 11.7, "mean_absolute_difference_in_changes_between_members_as_percent_of_their_mean_size": 5.4}, "HSE06 against r²SCAN+rVV10": {"on_each_member's_sign": {"agree": 5, "disagree": 0}, "on_each_pair's_order": {"agree": 10, "disagree": 0}, "mean_difference": 0.956, "mean_absolute_difference_as_percent_of_the_mean_size": 24.1, "mean_absolute_difference_in_changes_between_members_as_percent_of_their_mean_size": 9.4}, "G₀W₀@r²SCAN against r²SCAN+rVV10": {"on_each_member's_sign": {"agree": 5, "disagree": 0}, "on_each_pair's_order": {"agree": 10, "disagree": 0}, "mean_difference": 1.7, "mean_absolute_difference_as_percent_of_the_mean_size": 43.0, "mean_absolute_difference_in_changes_between_members_as_percent_of_their_mean_size": 22.8}}}, {"quantity": "the barrier to uniform reversal by the layered hexagonal structure, in meV per formula unit", "methods_and_checks": ["DFT, from structures that the learned potential PET-MAD proposed. Each semilocal functional has its own relaxations, and any other method is a single point on those of r²SCAN+rVV10. A barrier is its top over the starting state, so it leaves out the larger climb from any lower structure on the way. Barriers have no measured values. The nearest checks against measurements follow, for r²SCAN+rVV10. The steepest slope of a uniform reversal's energy against its polarisation, in stress-free cells, against alloy films' coercive fields: 4.0 times as large on 9 values (mark 50%). This missed our marks. In clamped AlScN it's 6 times. Films switch by nuclei and moving walls. That slope's relative changes, against those of coercive fields: the changes are 39% off; 12 of 14 go the right way. This met our marks."], "members": [{"member": "AlN", "r²SCAN+rVV10": 226.2, "r²SCAN": 234.8, "PBEsol": 194.5, "LDA": 194.1, "HSE06": 223.6, "RPA@r²SCAN": 243.0}, {"member": "GaN", "r²SCAN+rVV10": 490.2, "r²SCAN": 495.4, "PBEsol": 468.1, "LDA": 487.0, "HSE06": 489.7, "RPA@r²SCAN": 488.3}, {"member": "ZnO", "r²SCAN+rVV10": 107.6, "r²SCAN": 118.8, "PBEsol": 121.7, "LDA": 124.4, "HSE06": 131.2, "RPA@r²SCAN": 106.7}, {"member": "BeO", "note": "Its own record lists a doubt. A force of 0.11 eV/Å is left in the top of the route by the layered hexagonal structure. In LDA the band by the layered hexagonal structure settled on another way than in r²SCAN+rVV10, so its top (335.1 meV per formula unit) isn't counted as this route's barrier. In r²SCAN+rVV10 the band by the layered hexagonal structure turns sharply at its highest image, which thus wasn't climbing when the band ended. So that barrier is only that image's height, and may be no saddle's.", "r²SCAN+rVV10": 302.8, "r²SCAN": 273.0, "PBEsol": 297.5, "HSE06": 286.7, "RPA@r²SCAN": 308.7}, {"member": "ZnS", "r²SCAN+rVV10": 349.7, "r²SCAN": 348.9, "PBEsol": 341.2, "LDA": 361.6, "HSE06": 335.1, "RPA@r²SCAN": 323.7}], "agreement": {"margin": 2.0, "all methods": {"on_each_member's_sign": {"agree": 5, "disagree": 0}, "on_each_pair's_order": {"agree": 10, "disagree": 0}}, "r²SCAN against r²SCAN+rVV10": {"on_each_member's_sign": {"agree": 5, "disagree": 0}, "on_each_pair's_order": {"agree": 10, "disagree": 0}, "mean_difference": -1.12, "mean_absolute_difference_as_percent_of_the_mean_size": 3.8, "mean_absolute_difference_in_changes_between_members_as_percent_of_their_mean_size": 10.3}, "PBEsol against r²SCAN+rVV10": {"on_each_member's_sign": {"agree": 5, "disagree": 0}, "on_each_pair's_order": {"agree": 10, "disagree": 0}, "mean_difference": -10.7, "mean_absolute_difference_as_percent_of_the_mean_size": 5.5, "mean_absolute_difference_in_changes_between_members_as_percent_of_their_mean_size": 12.2}, "HSE06 against r²SCAN+rVV10": {"on_each_member's_sign": {"agree": 5, "disagree": 0}, "on_each_pair's_order": {"agree": 10, "disagree": 0}, "mean_difference": -2.04, "mean_absolute_difference_as_percent_of_the_mean_size": 3.9, "mean_absolute_difference_in_changes_between_members_as_percent_of_their_mean_size": 10.5}, "RPA@r²SCAN against r²SCAN+rVV10": {"on_each_member's_sign": {"agree": 5, "disagree": 0}, "on_each_pair's_order": {"agree": 10, "disagree": 0}, "mean_difference": -1.22, "mean_absolute_difference_as_percent_of_the_mean_size": 3.5, "mean_absolute_difference_in_changes_between_members_as_percent_of_their_mean_size": 10.5}, "LDA against r²SCAN+rVV10": {"on_each_member's_sign": {"agree": 4, "disagree": 0}, "on_each_pair's_order": {"agree": 6, "disagree": 0}, "mean_difference": -1.65, "mean_absolute_difference_as_percent_of_the_mean_size": 5.5, "mean_absolute_difference_in_changes_between_members_as_percent_of_their_mean_size": 12.7}}}, {"quantity": "the barrier on the lowest free path found, in meV per formula unit", "methods_and_checks": ["DFT, from structures that the learned potential PET-MAD proposed. Each semilocal functional has its own relaxations, and any other method is a single point on those of r²SCAN+rVV10. A barrier is its top over the starting state, so it leaves out the larger climb from any lower structure on the way. On a free path the rows of atoms needn't reverse in step, so its barrier depends on the cell's size. The main method is r²SCAN+rVV10. The other methods have only the saddle that is highest in the main one. Barriers have no measured values. The nearest checks against measurements follow, for r²SCAN+rVV10. The steepest slope of a uniform reversal's energy against its polarisation, in stress-free cells, against alloy films' coercive fields: 4.0 times as large on 9 values (mark 50%). This missed our marks. In clamped AlScN it's 6 times. Films switch by nuclei and moving walls. That slope's relative changes, against those of coercive fields: the changes are 39% off; 12 of 14 go the right way. This met our marks."], "members": [{"member": "AlN", "r²SCAN+rVV10": 95.0, "r²SCAN": 91.4, "PBEsol": 92.5, "LDA": 96.0, "HSE06": 92.0}, {"member": "GaN", "r²SCAN+rVV10": 126.2, "r²SCAN": 120.0, "PBEsol": 118.5, "LDA": 126.6, "HSE06": 116.4}, {"member": "ZnO", "r²SCAN+rVV10": 66.9, "r²SCAN": 61.9, "PBEsol": 59.8, "LDA": 67.2, "HSE06": 55.7}, {"member": "BeO", "r²SCAN+rVV10": 62.3, "r²SCAN": 58.9, "PBEsol": 60.2, "LDA": 66.2, "HSE06": 56.6}, {"member": "ZnS", "r²SCAN+rVV10": 87.8, "r²SCAN": 80.9, "PBEsol": 80.9, "LDA": 90.1, "HSE06": 73.7}], "agreement": {"margin": 2.0, "all methods": {"on_each_member's_sign": {"agree": 5, "disagree": 0}, "on_each_pair's_order": {"agree": 9, "disagree": 0, "too_close_to_tell": 1}}, "r²SCAN against r²SCAN+rVV10": {"on_each_member's_sign": {"agree": 5, "disagree": 0}, "on_each_pair's_order": {"agree": 10, "disagree": 0}, "mean_difference": -5.02, "mean_absolute_difference_as_percent_of_the_mean_size": 5.7, "mean_absolute_difference_in_changes_between_members_as_percent_of_their_mean_size": 6.2}, "PBEsol against r²SCAN+rVV10": {"on_each_member's_sign": {"agree": 5, "disagree": 0}, "on_each_pair's_order": {"agree": 9, "disagree": 0, "too_close_to_tell": 1}, "mean_difference": -5.26, "mean_absolute_difference_as_percent_of_the_mean_size": 6.0, "mean_absolute_difference_in_changes_between_members_as_percent_of_their_mean_size": 10.1}, "LDA against r²SCAN+rVV10": {"on_each_member's_sign": {"agree": 5, "disagree": 0}, "on_each_pair's_order": {"agree": 9, "disagree": 0, "too_close_to_tell": 1}, "mean_difference": 1.58, "mean_absolute_difference_as_percent_of_the_mean_size": 1.8, "mean_absolute_difference_in_changes_between_members_as_percent_of_their_mean_size": 5.8}, "HSE06 against r²SCAN+rVV10": {"on_each_member's_sign": {"agree": 5, "disagree": 0}, "on_each_pair's_order": {"agree": 9, "disagree": 0, "too_close_to_tell": 1}, "mean_difference": -8.76, "mean_absolute_difference_as_percent_of_the_mean_size": 10.0, "mean_absolute_difference_in_changes_between_members_as_percent_of_their_mean_size": 17.8}}}, {"quantity": "the polarisation that reverses by the layered hexagonal structure, in μC/cm²", "methods_and_checks": ["DFT, from structures that the learned potential PET-MAD proposed. Each semilocal functional has its own relaxations, and any other method is a single point on those of r²SCAN+rVV10. The nearest checks against measurements follow, for r²SCAN+rVV10. The polarisation, against the remanent one of AlScN, AlBN, AlYN, AlGdN, GaScN and ZnMgO films: 7% off on 15 values (mark 10%); the changes are 37% off; 6 of 6 go the right way. This met our marks."], "members": [{"member": "AlN", "r²SCAN+rVV10": 135.0, "r²SCAN": 134.7, "PBEsol": 133.8, "LDA": 136.0}, {"member": "GaN", "r²SCAN+rVV10": 134.2, "r²SCAN": 133.5, "PBEsol": 133.7, "LDA": 136.6}, {"member": "ZnO", "r²SCAN+rVV10": 85.4, "r²SCAN": 84.9, "PBEsol": 85.6, "LDA": 88.3}, {"member": "BeO", "r²SCAN+rVV10": 124.4, "r²SCAN": 124.0, "PBEsol": 123.8, "LDA": 126.5}, {"member": "ZnS", "r²SCAN+rVV10": 64.2, "r²SCAN": 63.5, "PBEsol": 64.4, "LDA": 66.1}], "agreement": {"margin": 0.3, "all methods": {"on_each_member's_sign": {"agree": 5, "disagree": 0}, "on_each_pair's_order": {"agree": 9, "disagree": 1}}, "r²SCAN against r²SCAN+rVV10": {"on_each_member's_sign": {"agree": 5, "disagree": 0}, "on_each_pair's_order": {"agree": 10, "disagree": 0}, "mean_difference": -0.52, "mean_absolute_difference_as_percent_of_the_mean_size": 0.5, "mean_absolute_difference_in_changes_between_members_as_percent_of_their_mean_size": 0.6}, "PBEsol against r²SCAN+rVV10": {"on_each_member's_sign": {"agree": 5, "disagree": 0}, "on_each_pair's_order": {"agree": 9, "disagree": 0, "too_close_to_tell": 1}, "mean_difference": -0.38, "mean_absolute_difference_as_percent_of_the_mean_size": 0.5, "mean_absolute_difference_in_changes_between_members_as_percent_of_their_mean_size": 1.9}, "LDA against r²SCAN+rVV10": {"on_each_member's_sign": {"agree": 5, "disagree": 0}, "on_each_pair's_order": {"agree": 9, "disagree": 1}, "mean_difference": 2.06, "mean_absolute_difference_as_percent_of_the_mean_size": 1.9, "mean_absolute_difference_in_changes_between_members_as_percent_of_their_mean_size": 2.3}}}]}